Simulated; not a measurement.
{"formula": "ZrPtSn", "space_group": "F-43m", "property": "surface energy and band edges", "of": {"face": "(1 1 0)", "termination": "ZrPtSn, with ZrPtSn at 2.25 Å beneath it as cut"}, "method": {"name": "r²SCAN on a slab, with HSE06 for the band edges that are marked so", "program": "dft", "known_error": "In our tests on ten faces, ionisation energies were on average 0.4 eV off in HSE06 and 0.8 in r²SCAN, and up to 1.1 and 1.7 too low (MgO), and seven faces' affinities 0.3 and 0.4 eV off on average, and up to 0.9 and 1.2; the surface energy is untested."}, "notes": ["The band edges given are the crystal's own.", "The surface stress is rough: in our test on one face of a metal, it went from 0.8 to 1.9 N/m with the mesh and the thickness.", "The cut breaks 13.9 Zr–Sn (3.19 Å), 7.0 Pt–Sn (2.76 Å) and 7.0 Zr–Pt (2.76 Å) bonds per nm², for the two new faces together.", "The slab is bare and stoichiometric. A learned potential (PET-OMat) chose its cut and starting positions, from which r²SCAN relaxed it, with its middle held. A reconstruction may have been missed.", "The remaining notes are on the crystal's structure and ground state.", "In an intermetallic compound, boride, carbide or silicide of a transition metal, the gap in r²SCAN can be too wide as well as too narrow.", "With spin–orbit coupling a gap in r²SCAN is usually too narrow, so it needn't be nearer the real one than the gap without."], "caution": "Some of these results are doubtful; see the notes after them.", "structure": {"cell": {"a": 6.378}, "sites": [["Zr", "4a", 0, 0, 0], ["Pt", "4c", 0.25, 0.25, 0.25], ["Sn", "4b", 0.5, 0.5, 0.5]], "relaxed_in": "r²SCAN", "starting_structure": "a calculated one from the Materials Project", "slab": {"atoms": 30, "thickness_A": 22.5, "surface_cell": {"a": 4.51, "b": 6.38, "gamma": 90.0}}}, "values": {"surface_energy_J_per_m2": 1.92, "ionisation_energy_eV": 4.58, "electron_affinity_eV": 3.46, "ionisation_energy_hse06_eV": 4.66, "electron_affinity_hse06_eV": 3.36, "work_function_eV": 4.17, "gap_at_face_eV": 0.0, "tensile_surface_stress_averaged_over_directions_N_per_m": 1.6, "outer_atoms_move_out_from_slab_middle_A": {"Zr": -0.09, "Pt": -0.17, "Sn": 0.2}}, "ground_state": {"method": "r²SCAN", "program": "dft", "energy_above_hull_meV_per_atom": 0, "magnetic_order": "none"}, "notes_on_the_results": {"notes": ["The face has states of its own at the Fermi level. Moments or a larger reconstruction could open a gap and lower the energy.", "HSE06 was run on a mesh that is coarse for a slab with no gap, so its band edges are less sure.", "The values leave out spin–orbit coupling, which takes the crystal's gap from 1.12 to 0.98 eV, and can move both band edges."]}, "run_times": {"this_property": ["The learned potential PET-OMat, first guess at the structure, which DFT may not use (3 atoms): 11 s on 4 vCPUs (AMD EPYC).", "The learned potential PET-OMat, screening and relaxations of candidate slabs, 3 runs (at most 128 atoms): from 28 s (1 face) to 96 s (8 faces) on 16 vCPUs (AMD EPYC), summing to 2.7 min.", "r²SCAN single point, 16 runs: from 5 s (3 atoms, 175 k-points) to 2.7 min (21 atoms, 108 k-points, cell with vacuum) on 4 vCPUs, summing to 9.1 min.", "r²SCAN single point, 5 runs (cell with vacuum): from 26 s (15 atoms, 144 k-points) to 71 s (30 atoms, 108 k-points) on 16 vCPUs (AMD EPYC), summing to 3.6 min.", "r²SCAN relaxation in a fixed cell, 5 runs (cell with vacuum): from 20 s (12 atoms, 16 k-points, 5 steps) to 1.8 min (21 atoms, 48 k-points, 4 steps) on 4 vCPUs (Intel Xeon), summing to 5.0 min.", "r²SCAN relaxation in a fixed cell, 5 runs (cell with vacuum): from 10 s (18 atoms, 25 k-points, 5 steps) to 48 s (30 atoms, 48 k-points, 4 steps) on 16 vCPUs (AMD EPYC), summing to 2.7 min.", "r²SCAN single point with band energies, 4 runs (cell with vacuum): from 12 s (18 atoms, 49 k-points, bands at 12 k-points) to 87 s (30 atoms, 108 k-points, bands at 22 k-points) on 16 vCPUs (AMD EPYC), summing to 3.5 min.", "r²SCAN single point with band energies, 2 runs (3 atoms, bands at 1 k-point): 5 s (6×6×6 k-mesh) and 5 s (5×5×5 k-mesh) on 4 vCPUs (AMD EPYC).", "HSE06 single point (3 atoms, 6×6×6 k-mesh): 8 s on 16 vCPUs (AMD EPYC).", "HSE06 single point, 4 runs (cell with vacuum): from 21 s (12 atoms, 16 k-points) to 91 s (21 atoms, 20 k-points) on 16 vCPUs (AMD EPYC), summing to 3.8 min.", "Together these used 5.3 vCPU-hours.", "These runs were for 4 cuts of its faces together."]}}